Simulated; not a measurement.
{"formula": "Sc2Ti2CBi2", "space_group": "I4/mmm", "property": "relaxed structure and formation energy", "method": {"name": "r²SCAN", "program": "dft", "known_error": "On compounds other than oxides and halides in our tests, it missed measured formation enthalpies by 0.06 eV per atom and volumes by 1.6% on average. Its competing phases and elements may have used any of our builds. Put on one zero, their energies agreed within 0.13 meV per atom in nine of ten, but about one magnetic run in fifty ended in another state."}, "notes": ["A learned potential took the relaxation's first steps, and DFT finished it. No distortion of lower symmetry was looked for, except any that an order of spins or orbitals brings, so the crystal may be unstable against one.", "The values with spin–orbit coupling rest on a further run, with no atom moved and the spins started along c. All the others leave it out. In our tests on four compounds of Pb, formation energies lay 0.12 eV per atom below measured enthalpies on average without the coupling, and 0.03 below with it.", "The hull is built from a list of measured and predicted phases of these elements, in the same method. Most of those were relaxed by a learned potential and then loosely by DFT, which in a few left the potential's cell as it was.", "In our tests the cohesive energies of 22 transition metals missed by 0.4 eV per atom on average, and a compound carries its elements' errors in proportion.", "Without spin–orbit coupling, which lowers free atoms of Tl, Pb, Bi and Po, the cohesive energy is too high.", "The states at the Fermi level are averaged over about 0.1 eV.", "Our list of phases has no other structure of this formula, so none was compared."], "caution": "Some of these results are doubtful; see the notes after them.", "values": {"formation_energy_eV_per_atom": -0.721, "energy_above_hull_meV_per_atom": 88, "cohesive_energy_eV_per_atom": 4.95, "band_gap_eV": 0.0, "states_at_fermi_level_per_eV_per_atom": 0.56, "unenhanced_sommerfeld_coefficient_mJ_per_K2_per_mol_of_atoms": 1.32, "density_g_per_cm3": 7.35, "volume_Å3_per_atom": 19.87, "magnetic_order": "antiferromagnetic", "kind_of_order_is_decided_in_this_method": true, "net_moment_μB_per_formula_unit": 0.0, "formation_energy_with_spin_orbit_eV_per_atom": -0.699, "band_gap_with_spin_orbit_eV": 0.0, "states_at_fermi_level_with_spin_orbit_per_eV_per_atom": 0.57, "dimensions_of_bonding": 3, "is_polar": false, "nearest_neighbours_Å": {"Ti–C": 2.16, "Sc–C": 2.25, "Sc–Bi": 3.05}, "neighbours": {"Sc": "1 C at 2.25 Å, 5 Bi (4 at 3.05 and 1 at 3.08 Å) and 4 Ti at 3.11 Å", "Ti": "2 C at 2.16 Å (180° apart), 4 Ti at 3.05 Å, 4 Bi at 3.05 Å and 4 Sc at 3.11 Å", "C": "4 Ti at 2.16 Å and 2 Sc at 2.25 Å [CTi₄Sc₂ octahedron]", "Bi": "5 Sc (4 at 3.05 and 1 at 3.08 Å) and 4 Ti at 3.05 Å"}, "lowest_mixture_of_other_formulas": [{"formula": "ScBi", "space_group": "P6_3/mmc", "share_of_atoms": 0.571, "formation_energy_eV_per_atom": -0.85, "structure_is_from": "our own calculations"}, {"formula": "Ti3C2", "space_group": "Fddd", "share_of_atoms": 0.357, "formation_energy_eV_per_atom": -0.903, "structure_is_from": "Alexandria"}, {"formula": "Ti", "share_of_atoms": 0.071}], "energy_above_that_mixture_meV_per_atom": 88}, "structure": {"cell": {"a": 4.31, "c": 14.97}, "sites": [["Sc", "4e", 0, 0, 0.1501], ["Ti", "4c", 0, 0.5, 0], ["C", "2a", 0, 0, 0], ["Bi", "4e", 0, 0, 0.3556]], "relaxed_in": "r²SCAN", "before_relaxation": {"source": "a calculated one from the Alexandria database", "space_group": "I4/mmm", "cell": {"a": 4.29, "c": 15.092}, "sites": [["Sc", "4e", 0, 0, 0.1511], ["Ti", "4c", 0, 0.5, 0], ["C", "2a", 0, 0, 0], ["Bi", "4e", 0, 0, 0.3555]]}}, "notes_on_the_results": {"notes": ["The formation energy is relative to hcp Sc (ferromagnetic in r²SCAN, unlike the real metal; the moments lower that metal by about 40 meV per Sc atom), ω-Ti (lower in r²SCAN than its usual form), graphite and rhombohedral Bi.", "Only some starts reach its moments, and DFT often gives such a metal moments that the real one lacks, so this one's may not be real."]}, "run_times": {"relaxation_and_ground_state": ["The learned potential PET-MAD, first guess at the structure, which DFT may not use (7 atoms): 11 s on 4 vCPUs (AMD EPYC).", "r²SCAN single point, 12 runs: from 6 s (7 atoms, 243 k-points, light settings) to 26 s (14 atoms, 128 k-points, spin-polarised, light settings) on 4 vCPUs, summing to 2.1 min.", "r²SCAN single point, 8 runs: from 9 s (14 atoms, 128 k-points, spin-polarised, light settings) to 74 s (28 atoms, 200 k-points, spin-polarised) on 16 vCPUs (AMD EPYC), summing to 3.9 min.", "r²SCAN relaxation, 5 runs (spin-polarised): from 10 s (7 atoms, 288 k-points, 5 steps) to 52 s (28 atoms, 72 k-points, 6 steps) on 16 vCPUs (AMD EPYC), summing to 2.0 min.", "r²SCAN relaxation (7 atoms, 288 k-points, 5 steps): 12 s on 4 vCPUs (AMD EPYC).", "r²SCAN single point with band energies (14 atoms, 400 k-points, bands at 166 k-points, spin-polarised): 41 s on 16 vCPUs (AMD EPYC).", "r²SCAN single point with density of states (14 atoms, 72 k-points, 576-point k-mesh for the density of states, spin-polarised): 23 s on 16 vCPUs (AMD EPYC).", "r²SCAN+SOC single point with density of states (14 atoms, 72 k-points, 576-point k-mesh for the density of states): 96 s on 16 vCPUs (AMD EPYC).", "Together these used 2.4 vCPU-hours."]}}